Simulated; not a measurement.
{"formula": "MoBr3", "space_group": "Pmmn", "property": "relaxed structure and ground state", "method": {"name": "BEEF-vdW", "program": "VASP 6.6.1", "in_general": "The crystal is relaxed with density functional theory in VASP, a plane-wave PAW code, using BEEF-vdW, a nonlocal van der Waals functional that was trained on molecules, solids and surfaces, with spin. DFT starts from a learned potential's guess (PET-MAD or PET-OMat) where that lies near the starting structure, and from the starting structure too where the guess goes far. A few collinear magnetic orders are tried wherever a moment survives, and the relaxation keeps the starting symmetry unless such an order lowers it. All this is at 0 K, for perfectly ordered crystals, without zero-point energy, spin–orbit coupling or a Hubbard U. VASP gives the energies, forces and stresses, and our own optimiser moves the atoms and the cell, with the stress corrected for the finite cutoff."}, "values": {"volume_Å3_per_atom": 33.01, "density_g_per_cm3": 4.22, "formation_energy_eV_per_atom": -0.608, "band_gap_eV": 1.54, "least_direct_gap_eV": 1.58, "magnetic_order": "antiferromagnetic", "net_spin_moment_μB_per_formula_unit": 0.0, "largest_atomic_spin_moment_μB": 1.78}, "structure": {"origin_choice": 2, "cell": {"a": 6.198, "b": 12.133, "c": 7.022}, "sites": [["Mo", "4f", 0.0209, 0.25, 0.2431], ["Br", "2a", 0.25, 0.25, 0.9338], ["Br", "2b", 0.25, 0.75, 0.4657], ["Br", "4e", 0.25, 0.0948, 0.3978], ["Br", "4e", 0.25, 0.6042, 0.9023]], "relaxed_in": "BEEF-vdW", "starting_structure": "a measured one from the Crystallography Open Database", "before_relaxation": {"space_group": "Pmmn", "origin_choice": 2, "cell": {"a": 6.077, "b": 11.442, "c": 6.605}, "sites": [["Mo", "4f", 0.0135, 0.25, 0.2461], ["Br", "2a", 0.25, 0.25, 0.9273], ["Br", "2b", 0.25, 0.75, 0.4427], ["Br", "4e", 0.25, 0.0896, 0.4069], ["Br", "4e", 0.25, 0.5955, 0.9082]]}}, "measured": ["Measured at 298 K: a = 6.077 Å, b = 11.442 Å and c = 6.605 Å (Merlino et al., Chemistry of Materials, 2004; COD 4000455). The relaxed volume is 15.0% larger. In the measured cell, the relaxed fractional coordinates put every atom within 0.16 Å of its measured place."], "notes_on_the_results": {"notes": ["Relaxed MoBr₃: space group Pmmn, 16 atoms in the primitive cell, 33.01 Å³ per atom, 4.22 g/cm³", "Neighbours: Mo has 6 Br (3 at 2.60, 2 at 2.64 and 1 at 2.65 Å) and 2 Mo at 2.84 and 3.36 Å [MoBr₆ octahedron, angles 84 to 93°]. Br1 has 2 Mo at 2.60 Å (66° apart). Br2 has 2 Mo at 2.65 Å (79° apart). Br3 has 2 Mo at 2.60 Å (66° apart). Br4 has 2 Mo at 2.64 Å (79° apart).", "The strongest bonds, judged by their lengths, form chains, and the shortest contact between those is Br–Br at 4.12 Å.", "DFT ends in this structure both from the starting structure and from a learned potential's guess.", "Formation energy: −0.608 eV per atom, from bcc Mo (space group Im-3m) and solid Br₂ (space group Cmce).", "Magnetism: antiferromagnetic, with no net moment. Spins are opposed in all of the Mo–Mo pairs at 2.84 Å and in all at 3.36 Å. The spins form alternating (110) layers, 2.5 to 3.0 Å apart. The moments within atomic spheres, whose radii are about 0.4 of each atom's shortest bond and so grow with it, are Mo ±1.78 μB.", "No state is clearly lower than this one, of those found from 18 collinear starts. On the structure relaxed from parallel spins, rougher runs with fewer k-points give the states these energies in meV per Mo, by the share of Mo–Mo pairs that are opposed: all at 2.80 Å, none at 6.98 Å, all at 7.02 Å and all at 7.07 Å, −82; this order (all at 2.80 Å, all at 6.98 Å, none at 7.02 Å and all at 7.07 Å), −82; all at 2.80 Å, all at 6.98 Å, all at 7.02 Å and none at 7.07 Å, −82; all at 2.80 Å, half at 6.98 Å, all at 7.02 Å and half at 7.07 Å, −82; parallel, 0. With each relaxed and with the full k-points, this state lies 84 meV per Mo below parallel spins. The list leaves out further states, from −81 up.", "Band gap (BEEF-vdW): 1.54 eV, indirect, from Γ to the zone-boundary point k = (0.5, 0.5, 0). The least direct gap is 1.58 eV, at the zone-boundary point k = (0.5, 0.5, 0). Here k is in the reciprocal axes of the conventional cell."]}, "run_times": {"this_calculation": ["VASP, BEEF-vdW single point, 60 runs: from 45 s (16 atoms, 16 k-points, light settings) to 83 min (32 atoms, 8 k-points, spin-polarised, light settings) on 32 vCPUs, summing to 5.1 h.", "The learned potential PET-OMat, finite-difference Hessian to precondition DFT's relaxation, 23 runs: from 7 s (16 atoms) to 11 s (32 atoms) on 4 vCPUs (Intel Xeon), summing to 3.5 min.", "VASP, BEEF-vdW relaxation, 23 runs: from 4.1 min (16 atoms, 12 k-points, spin-polarised, 4 steps) to 48 min (32 atoms, 9 k-points, spin-polarised, 10 steps) on 32 vCPUs, summing to 5.4 h.", "VASP, BEEF-vdW single point with band energies (16 atoms, 48 k-points, bands at 131 k-points, spin-polarised): 10 min on 32 vCPUs (AMD EPYC).", "Together these used 342 vCPU-hours."]}}